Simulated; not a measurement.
{"formula": "CaCuGa6", "space_group": "P4/mmm", "property": "Bader charges", "method": {"name": "r²SCAN, with Bader's analysis of the density", "program": "our DFT code", "known_error": "In our tests on over 100 crystals, our DFT code's and VASP's mean charges of an element differed by 0.01 e in the median, and by about 0.3 e at most, in perchlorates, where our DFT code's match a calculation with all the electrons."}, "notes": ["Sites are numbered by element in the order of the structure's list, and are given only where an element's atoms differ by 0.05 e or more.", "A Bader charge is not an oxidation state: in a salt it's usually smaller, and in an alloy it also counts how the atoms share the space.", "Our own script averages the atoms' charges, and gives any maximum of the density on a bond between two like atoms of a non-metal or metalloid to those atoms.", "Electrons between the atoms, as in an electride, count as an atom's unless the density has a maximum there."], "structure": {"cell": {"a": 4.323, "c": 7.815}, "sites": [["Ca", "1a", 0, 0, 0], ["Cu", "1b", 0, 0, 0.5], ["Ga", "2h", 0.5, 0.5, 0.1546], ["Ga", "4i", 0, 0.5, 0.3321]], "relaxed_in": "r²SCAN", "starting_structure": "a calculated one from the Alexandria database"}, "values": {"mean_charges_e": {"Ca": 1.4, "Cu": -0.41, "Ga": -0.16}, "charges_of_unlike_sites_e": {"Ga1": -0.49, "Ga2": 0.0}, "mean_basin_volumes_Å3": {"Ca": 14.7, "Cu": 14.9, "Ga": 19.4}}, "ground_state": {"method": "r²SCAN", "program": "our DFT code", "energy_above_hull_meV_per_atom": 0, "magnetic_order": "none"}, "run_times": {"this_property": ["Our DFT code, r²SCAN single point with Bader charges (8 atoms, 576 k-points): 19 s on 4 vCPUs (AMD EPYC)."]}}